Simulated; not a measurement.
{"formula": "Li4FeVTe2O12", "space_group": "P1", "property": "effective masses", "method": {"name": "r²SCAN+U without spin–orbit coupling or phonons, as the bare bands' conductivity masses, averaged over each edge's carriers at 300 K", "program": "The DFT code and BoltzTraP2 26.3.1"}, "notes": ["A carrier's mass is the harmonic mean over directions.", "The distance to the next band is the least at one k-point, among the states within 0.1 eV of the edge.", "The moments are held in their order, which a real crystal may have lost at 300 K. Another order, even of nearly the same energy, can halve or double a heavy mass.", "Values are capped at 50 mₑ. A heavier mass is only rough, and the interpolation's noise can make it far too light.", "The calculated cell is nearly 4 copies of a smaller one. That folds the bands, so the next band can be the same one, brought from another wavevector.", "These masses can depend strongly on the U, and with the same U two codes differed by a quarter in one of our tests. Real carriers in such a crystal may hop as small polarons, which are left out.", "The remaining notes are on the crystal's structure and ground state.", "In our tests on oxides, the gap in r²SCAN with a U missed measured ones by 0.5 eV on average, and was about as often too wide as too narrow.", "r²SCAN+U can choose the wrong magnetic order, or give one to a crystal that really has none."], "caution": "Some of these results are doubtful; see the notes after them.", "values": {"electron_mass_mₑ": 3.1, "electron_masses_by_direction_mₑ": {"at 6° from [1−10]": 2.0, "at 3° from [110]": 2.6, "normal to the ab plane": 14}, "electron_density_of_states_mass_mₑ": 4.0, "effective_density_of_conduction_states_at_300_K_per_cm3": 2e+20, "distance_to_the_next_conduction_band_of_its_spin_eV": 0.13, "hole_mass_mₑ": 7.5, "hole_masses_by_direction_mₑ": {"at 9° from [110]": 3.0, "at 14° from [1−10]": 21, "at 8° from the normal to the ab plane": "over 50"}, "hole_density_of_states_mass_mₑ": 8.2, "effective_density_of_valence_states_at_300_K_per_cm3": 5.8e+20, "distance_to_the_next_valence_band_of_its_spin_eV": 0.13}, "structure": {"cell": {"a": 5.028, "b": 5.317, "c": 7.372, "alpha": 94.23, "beta": 90.1, "gamma": 90.23}, "sites": [["Li", "1a", 0, 0, 0], ["Li", "1a", 0.0001, 0.9767, 0.496], ["Li", "1a", 0.4942, 0.4701, 0.011], ["Li", "1a", 0.5028, 0.4959, 0.4818], ["Fe", "1a", 0.4993, 0.0553, 0.211], ["V", "1a", -0.0007, 0.5467, 0.7207], ["Te", "1a", 0.0076, 0.5669, 0.2177], ["Te", "1a", 0.4953, 0.0535, 0.7059], ["O", "1a", 0.13, 0.5908, 0.4607], ["O", "1a", 0.1726, 0.8918, 0.7619], ["O", "1a", 0.1889, 0.2723, 0.1329], ["O", "1a", 0.2982, 0.755, 0.1287], ["O", "1a", 0.3019, 0.3937, 0.7632], ["O", "1a", 0.3739, 0.0987, 0.4675], ["O", "1a", 0.6256, 0.0943, 0.9432], ["O", "1a", 0.6843, 0.3992, 0.2537], ["O", "1a", 0.6968, 0.768, 0.6277], ["O", "1a", 0.8062, 0.279, 0.6371], ["O", "1a", 0.8336, 0.8859, 0.2526], ["O", "1a", 0.8751, 0.5793, 0.9383]], "relaxed_in": "r²SCAN+U (U = 2.5 eV on Fe and 1 eV on V)", "starting_structure": "a calculated one from the Alexandria database"}, "ground_state": {"method": "r²SCAN+U", "program": "dft", "energy_above_hull_meV_per_atom": 47, "magnetic_order": "antiferromagnetic"}, "notes_on_the_results": {"notes": ["Holes: 2.95 mₑ at 9° from [110], 20.7 at 14° from [1−10] and 84 at 8° from the normal to the ab plane, with a harmonic mean of 7.52. Their density-of-states mass, with all bands and valleys, is 8.15 mₑ. At the edge's own wavevector, the next band of its spin lies 0.34 eV lower. Among the states within 0.1 eV of the edge, that vertical distance falls to about 0.13 eV."], "on_the_method": {"known_error": "We have no test on magnets or on bands as narrow as its electrons' and holes', whose masses depend strongly on the functional and the U, and whose real carriers often hop as small polarons."}}, "run_times": {"this_property": ["r²SCAN+U single point with band energies, 5 runs (40 atoms, 96 k-points, spin-polarised): from 1.9 min (bands at 1 k-point) to 9.9 min (bands at 320 k-points) on 16 vCPUs (Intel Xeon), summing to 30 min.", "BoltzTraP2, band interpolation and Boltzmann transport (40 atoms, 18 bands, 319 irreducible k-points): 7 s on 4 vCPUs (Intel Xeon).", "Together these used 8.1 vCPU-hours."]}}